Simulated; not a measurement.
{"formula": "K3NO4", "space_group": "Pnma", "property": "large polarons", "method": {"name": "r²SCAN, by Fröhlich's model and Feynman's solution of it, from the band masses, the Born charges and the vibrations at Γ", "program": "dft", "known_error": "In our tests on six simple semiconductors and halides, the electrons' coupling lay within 20% of the value that follows from measurements in five (listed by Devreese, arXiv:cond-mat/0004497) and was half of it in CuCl (whose measured phonon we took from memory), and holes, edges of d or f bands and compounds of Pb, Bi or Po weren't tested."}, "notes": ["Masses are in electron masses, at the polar phonons' energy from each band edge, and α is the Fröhlich coupling. The model leaves out short-range forces, which can trap a carrier whatever its α.", "The remaining notes are on the crystal's structure and ground state.", "The gap in r²SCAN is typically 20 to 30% too narrow, by our tests."], "values": {"electron_frohlich_coupling": 3.74, "electron_polaron_binding_meV": 167, "electron_polaron_mass_m_e": 1.3, "hole_frohlich_coupling": null, "hole_polaron_binding_meV": null, "hole_polaron_mass_m_e": null, "mean_longitudinal_polar_phonon_meV": 42}, "structure": {"cell": {"a": 10.86, "b": 7.934, "c": 5.679}, "sites": [["K", "4c", 0.0685, 0.25, 0.1252], ["K", "8d", 0.1435, 0.0081, 0.6761], ["N", "4c", 0.384, 0.25, 0.7874], ["O", "4c", 0.2728, 0.25, 0.9074], ["O", "4c", 0.4797, 0.25, 0.9505], ["O", "8d", 0.1077, 0.6062, 0.1497]], "relaxed_in": "r²SCAN", "starting_structure": "a measured one from the Crystallography Open Database"}, "ground_state": {"method": "r²SCAN", "program": "dft", "energy_above_hull_meV_per_atom": 0, "magnetic_order": "none"}, "notes_on_the_results": {"notes": ["ε∞ is 2.45 and ε₀ is 6.88, and 1/ε∞ − 1/ε₀, as a mean over directions, is 0.263. The longitudinal polar modes that screen most lie between 19 and 120 meV. One mean stands for them only roughly.", "Electrons, at Γ: the conductivity mass is 0.57, and α uses ⟨√m⟩² = 0.57. Summed over the polar modes, α is 3.74, and with a mean phonon of 42 meV the length √(ħ/2mω) is 12.5 Å. The polaron is bound by 167 meV, and its mass is 1.3.", "Holes, at Γ: their bands are flat in some direction, so they have no mass, and the model doesn't apply."]}, "run_times": {"this_property": ["r²SCAN DFPT Γ-point phonons, permittivity and Born charges with their ground state (32 atoms, 24 k-points, further k-points of its own for the field's response): 1.7 min on 16 vCPUs (Intel Xeon).", "r²SCAN single point with band energies (32 atoms, 24 k-points, bands at 56 k-points): 18 s on 16 vCPUs (Intel Xeon).", "Together these used 33 vCPU-minutes."]}}